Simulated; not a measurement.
{"formula": "Co5Ni", "space_group": "Amm2", "property": "magnetic ground state among collinear orders", "method": {"name": "r²SCAN", "program": "dft", "known_error": "On metals of V to Ni other than oxides and halides in our tests, it told rightly whether a magnet has a net moment or is an antiferromagnet in 82 of 96, made strong magnets' net moments 14% too large on average, and gave moments to 13 of 22 that have no magnetic order. Its competing phases and elements may have used one too. Put on one zero, their energies agreed within 0.13 meV per atom in nine of ten, but about one magnetic run in fifty ended in another state."}, "notes": ["The moments are spins alone, and a site's is that within a sphere whose radius is about 0.4 of its atom's shortest bond.", "A label such as Co1 counts that element's sites, in the structure's order.", "Moments that are too large can reverse the polarisation's sign, as they do in iron.", "r²SCAN puts the magnetic metals Cr, Fe and Co too low in energy beside many of their compounds, so one that has been made can seem unstable, most of all where that element is among its competing phases.", "In our tests r²SCAN made most magnetic metals' net moments too large, a few by over half. A weak moment can be several times too large, and even a large one may not be real."], "caution": "Some of these results are doubtful; see the notes after them.", "structure": {"cell": {"a": 3.997, "b": 2.463, "c": 12.93}, "sites": [["Co", "2a", 0, 0, 0], ["Co", "2a", 0, 0, 0.3326], ["Co", "2a", 0, 0, 0.6658], ["Co", "2b", 0.5, 0, 0.1098], ["Co", "2b", 0.5, 0, 0.4421], ["Ni", "2b", 0.5, 0, 0.7767]], "relaxed_in": "r²SCAN", "starting_structure": "a calculated one from the Alexandria database"}, "values": {"magnetic_order": "ferromagnetic", "kind_of_order_is_decided_in_this_method": true, "net_moment_μB_per_formula_unit": 9.54, "magnetisation_T": 1.75, "site_moments_μB": {"Co1": 1.89, "Co2": 1.94, "Co3": 1.9, "Co4": 1.9, "Co5": 1.9, "Ni": 0.78}, "spin_polarisation_at_fermi_level_percent": -67, "list_of_orders": [{"order": "parallel spins", "energy_meV_per_magnetic_atom": 0}, {"order": "spins opposed in none of the Co2–Co5 pairs at 2.45 Å, none of the Co1–Co4 pairs at 2.45 Å, none of the Co3–Co4 pairs at 2.46 Å, all of the Co3–Ni pairs at 2.46 Å and none of the Co1–Co5 pairs at 2.47 Å (0.4 μB on Ni)", "energy_meV_per_magnetic_atom": 89}, {"order": "spins opposed in all of the Co2–Co5 pairs at 2.45 Å, none of the Co1–Co4 pairs at 2.45 Å, none of the Co3–Co4 pairs at 2.46 Å, none of the Co3–Ni pairs at 2.46 Å and none of the Co1–Co5 pairs at 2.47 Å", "energy_meV_per_magnetic_atom": 110}]}, "ground_state": {"method": "r²SCAN", "program": "dft", "energy_above_hull_meV_per_atom": 25}, "notes_on_the_results": {"notes": ["By their coarse meshes of k-points, the list's energies can be several meV off.", "The polarisation is averaged over about 0.1 eV, and is negative since it favours the minority spin.", "This is the lowest state found from 44 collinear starts. The list's distances and energies, per Co or Ni atom, are from rougher runs with fewer k-points, on the structure relaxed from parallel spins. With the two compared states relaxed and with the full k-points, the best other state lies 81 meV per Co or Ni atom higher. The list leaves out further states, from +121 up."]}}